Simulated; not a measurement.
{"formula": "Hg3ZrS2Cl6", "space_group": "P2_1/c", "property": "surface energy and band edges", "of": {"face": "(0 0 1)", "termination": "Hg, with SCl at 0.87 Å beneath it as cut"}, "method": {"name": "r²SCAN+rVV10 on a slab, with HSE06 for the band edges that are marked so", "program": "dft", "known_error": "In our tests on ten faces, ionisation energies were on average 0.4 eV off in HSE06 and 0.8 in r²SCAN, and up to 1.1 and 1.7 too low (MgO), and seven faces' affinities 0.3 and 0.4 eV off on average, and up to 0.9 and 1.2; the surface energy is untested."}, "notes": ["The band edges are the crystal's own, and leave out the face's states in the gap.", "Layers, chains or molecules can stay where the learned potential left them, with forces under the limit, so the outer atoms' moves are unsure.", "The slab is bare and stoichiometric. A learned potential (PET-OMat) chose its cut and starting positions, from which r²SCAN+rVV10 relaxed it, with its middle held. A reconstruction may have been missed.", "The values leave out spin–orbit coupling.", "The remaining notes are on the crystal's structure and ground state.", "The gap of a halide in r²SCAN+rVV10 is typically 25 to 35% too narrow, by our tests."], "caution": "Some of these results are doubtful; see the notes after them.", "values": {"surface_energy_J_per_m2": 0.41, "ionisation_energy_eV": 7.22, "electron_affinity_eV": 4.1, "ionisation_energy_hse06_eV": 7.68, "electron_affinity_hse06_eV": 3.76, "gap_at_face_eV": 2.17, "filled_surface_states_above_valence_top_eV": 0.94, "tensile_surface_stress_averaged_over_directions_N_per_m": -0.4, "outer_atoms_move_out_from_slab_middle_A": {"Hg": -0.77}}, "structure": {"cell": {"a": 6.546, "b": 7.337, "c": 12.95, "beta": 92.29}, "sites": [["Hg", "2a", 0, 0, 0], ["Hg", "4e", 0.0081, 0.1971, 0.2631], ["Zr", "2d", 0.5, 0, 0.5], ["S", "4e", 0.1633, 0.5435, 0.6688], ["Cl", "4e", 0.1738, 0.6432, 0.9397], ["Cl", "4e", 0.3544, 0.0548, 0.6702], ["Cl", "4e", 0.3697, 0.2049, 0.9342]], "relaxed_in": "r²SCAN+rVV10", "starting_structure": "a measured one from the Crystallography Open Database", "slab": {"atoms": 48, "thickness_A": 25.9, "surface_cell": {"a": 6.55, "b": 7.34, "gamma": 90.0}}}, "ground_state": {"method": "r²SCAN+rVV10", "program": "dft", "energy_above_hull_meV_per_atom": 0, "magnetic_order": "none"}, "notes_on_the_results": {"notes": ["Relaxing forms new Hg–Cl bonds of 2.37 Å in place of severed ones.", "It moves Hg atoms by up to 1.3 Å, so the values are of a face that has rearranged, and may no longer end as it was cut.", "The cut breaks 4.2 Hg–S (2.40 Å) bonds per nm², besides 8.3 Hg–Cl (3.07 to 3.18 Å) contacts, for the two new faces together."]}, "run_times": {"this_property": ["The learned potential PET-OMat, first guess at the structure, which DFT may not use (24 atoms): 13 s on 4 vCPUs (AMD EPYC).", "The learned potential PET-OMat, screening and relaxations of candidate slabs, 3 runs (at most 128 atoms): from 1.7 min (1 face) to 9.4 min (14 faces) on 16 vCPUs (AMD EPYC), summing to 13 min.", "r²SCAN+rVV10 relaxation in a fixed cell, 6 runs (cell with vacuum): from 23 s (24 atoms, 9 k-points, 7 steps) to 2.5 min (120 atoms, 4 k-points, 8 steps) on 16 vCPUs (Intel Xeon), summing to 7.9 min.", "r²SCAN+rVV10 single point, 15 runs: from 11 s (24 atoms, 24 k-points) to 8.7 min (72 atoms, 40 k-points, cell with vacuum) on 16 vCPUs (Intel Xeon), summing to 21 min.", "r²SCAN+rVV10 single point (24 atoms, 4 k-points, cell with vacuum): 20 s on 4 vCPUs (Intel Xeon).", "r²SCAN+rVV10 single point with band energies, 3 runs (cell with vacuum): from 63 s (48 atoms, 12 k-points, bands at 16 k-points) to 5.7 min (120 atoms, 6 k-points, bands at 14 k-points) on 16 vCPUs (Intel Xeon), summing to 8.3 min.", "r²SCAN+rVV10 single point with band energies, 2 runs (24 atoms, bands at 1 k-point): 19 s (8 k-points) and 20 s (18 k-points) on 4 vCPUs (Intel Xeon).", "HSE06 single point with band energies (24 atoms, 8 k-points, bands at 5 k-points): 44 s on 16 vCPUs (Intel Xeon).", "HSE06 single point, 3 runs (cell with vacuum): from 30 s (24 atoms, 4 k-points) to 2.4 min (72 atoms, 2 k-points) on 16 vCPUs (Intel Xeon), summing to 4.0 min.", "Together these used 15 vCPU-hours.", "These runs were for 4 cuts of its faces together."]}}